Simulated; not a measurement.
{"formula": "Pt2Cm5O12", "space_group": "C2/m", "property": "relaxed structure and formation energy", "method": {"name": "r²SCAN", "program": "dft", "known_error": "On compounds of Pa to Cm in our tests, with or without rVV10, it missed over 50 measured formation enthalpies by 0.07 to 0.08 eV per atom and 147 volumes by 2.2% on average."}, "notes": ["DFT took every step of the relaxation. No distortion of lower symmetry was looked for, except any that an order of spins or orbitals brings, so the crystal may be unstable against one.", "The values with spin–orbit coupling rest on a further run, with no atom moved and the spins started along c. All the others leave it out. With Pa to Cm we haven't tested the coupling's effect on the formation energy against measurement, and it can differ much between functionals and between programs.", "The hull is built from a list of measured and predicted phases of these elements, in the same method. Most of those were relaxed by a learned potential and then loosely by DFT, which in a few left the potential's cell as it was.", "In our tests the cohesive energies of 22 transition metals missed by 0.4 eV per atom on average, and a compound carries its elements' errors in proportion.", "In our tests the cohesive energies of Th to Cm missed by up to 1 eV per atom.", "The density takes Cm's mass number as 247.", "The states at the Fermi level are averaged over about 0.1 eV.", "A label such as Cm1 counts that element's sites, in the structure's order.", "The formation energy is relative to fcc Pt, antiferromagnetic distorted double hcp Cm and O₂ molecules.", "Our list of phases has no other structure of this formula, so none was compared.", "Nearly all the compounds of Cm from which the hull is built are copies of like elements' compounds, so a missing competing phase is likelier than usual.", "Curium has no stable isotope, so this crystal is radioactive.", "Without a U, r²SCAN can turn an insulating oxide or halide with moments into a metal.", "r²SCAN can choose the wrong magnetic order in a metal."], "caution": "Some of these results are doubtful; see the notes after them.", "values": {"formation_energy_eV_per_atom": -2.6, "energy_above_hull_meV_per_atom": 0, "cohesive_energy_eV_per_atom": 5.99, "band_gap_eV": 0.0, "states_at_fermi_level_per_eV_per_atom": 0.46, "unenhanced_sommerfeld_coefficient_mJ_per_K2_per_mol_of_atoms": 1.09, "density_g_per_cm3": 11.21, "volume_Å3_per_atom": 14.17, "magnetic_order": "antiferromagnetic", "kind_of_order_is_decided_in_this_method": false, "net_moment_μB_per_formula_unit": 0.0, "formation_energy_with_spin_orbit_eV_per_atom": -2.607, "band_gap_with_spin_orbit_eV": 0.0, "states_at_fermi_level_with_spin_orbit_per_eV_per_atom": 0.46, "dimensions_of_bonding": 3, "is_polar": false, "nearest_neighbours_Å": {"Pt–O": 2.0, "Cm–O": 2.32}, "neighbours": {"Pt": "6 O (2 at 2.00, 2 at 2.01 and 2 at 2.03 Å) [PtO₆ octahedron, angles 83 to 97°]", "Cm1": "6 O at 2.36 Å [CmO₆ octahedron, angles 79 to 101°]", "Cm2 and Cm3": "7 O at 2.32 to 2.45 Å", "O1": "2 Pt at 2.00 Å (96° apart) and 1 Cm at 2.36 Å", "O2": "2 Pt at 2.03 Å (97° apart) and 2 Cm at 2.42 and 2.45 Å", "O3": "4 Cm (1 at 2.36, 2 at 2.38 and 1 at 2.41 Å)", "O4": "1 Pt at 2.01 Å and 3 Cm (1 at 2.32, 1 at 2.40 and 1 at 2.44 Å)"}, "shortest_distances_of_other_pairs_Å": {"Pt–Pt": 2.98, "Pt–Cm": 3.4, "Cm–Cm": 3.55}, "lowest_mixture_of_other_formulas": [{"formula": "Pt2Cm2O7", "space_group": "Fd-3m", "share_of_atoms": 0.579, "formation_energy_eV_per_atom": -2.058, "structure_is_by_analogy": true}, {"formula": "Cm7O12", "space_group": "R-3", "share_of_atoms": 0.333, "formation_energy_eV_per_atom": -3.306, "structure_is_by_analogy": true}, {"formula": "Cm2O3", "space_group": "Ia-3", "share_of_atoms": 0.088, "formation_energy_eV_per_atom": -3.499, "structure_is_by_analogy": true}], "energy_above_that_mixture_meV_per_atom": 0}, "structure": {"cell": {"a": 12.675, "b": 6.025, "c": 7.377, "beta": 107.04}, "sites": [["Pt", "4g", 0, 0.2473, 0], ["Cm", "2c", 0, 0, 0.5], ["Cm", "4i", 0.3036, 0, 0.6427], ["Cm", "4i", 0.3056, 0, 0.1625], ["O", "4i", 0.0008, 0, 0.82], ["O", "4i", 0.4999, 0, 0.1828], ["O", "8j", 0.151, 0.2485, 0.5719], ["O", "8j", 0.1655, 0.2622, 0.0858]], "relaxed_in": "r²SCAN", "before_relaxation": {"source": "a guess, made by putting other elements into another crystal's structure, with its cell estimated from like compounds, by learned potentials and a fit to DFT's volumes", "space_group": "C2/m", "cell": {"a": 12.759, "b": 6.031, "c": 7.493, "beta": 107.23}, "sites": [["Pt", "4g", 0, 0.2476, 0], ["Cm", "2c", 0, 0, 0.5], ["Cm", "4i", 0.3003, 0, 0.6402], ["Cm", "4i", 0.3046, 0, 0.1648], ["O", "4i", 0, 0, 0.8225], ["O", "4i", 0.4999, 0, 0.181], ["O", "8j", 0.152, 0.2486, 0.5741], ["O", "8j", 0.1654, 0.264, 0.0838]]}}, "notes_on_the_results": {"notes": ["Through its 6 O, Pt shares edges with 2 Pt and 4 Cm, and corners with 4 Cm. Through its 6 O, Cm1 shares edges with 2 Cm, and corners with 4 Pt and 8 Cm (Cm–O–Cm 124 to 126°). Through its 7 O, Cm2 shares edges with 2 Pt and 7 Cm, and corners with 3 Cm. Through its 7 O, Cm3 shares edges with 2 Pt and 6 Cm, and corners with 2 Pt and 3 Cm.", "The relaxed crystal is itself among the listed phases, one built by analogy with a form of Sm₅Pt₂O₁₂.", "The magnetic order is undecided, since the lowest states are too close to rank with confidence."]}, "run_times": {"relaxation_and_ground_state": ["r²SCAN single point (19 atoms, 36 k-points, spin-polarised): 2.2 min on 4 vCPUs (Intel Xeon).", "r²SCAN single point, 19 runs (spin-polarised): from 29 s (19 atoms, 120 k-points, light settings) to 9.2 min (76 atoms, 32 k-points, light settings) on 16 vCPUs (Intel Xeon), summing to 30 min.", "r²SCAN relaxation, 3 runs (spin-polarised): from 5.0 min (19 atoms, 135 k-points, 7 steps) to 17 min (38 atoms, 168 k-points, 5 steps) on 16 vCPUs (Intel Xeon), summing to 28 min.", "r²SCAN single point with band energies (38 atoms, 168 k-points, bands at 148 k-points, spin-polarised): 7.2 min on 16 vCPUs (Intel Xeon).", "r²SCAN single point with density of states (38 atoms, 36 k-points, 288-point k-mesh for the density of states, spin-polarised): 3.6 min on 16 vCPUs (Intel Xeon).", "r²SCAN+SOC single point with density of states (38 atoms, 36 k-points, 288-point k-mesh for the density of states): 79 min on 16 vCPUs (Intel Xeon).", "Together these used 40 vCPU-hours."]}}